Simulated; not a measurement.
{"formula": "MnNi2Pt", "space_group": "P4/mmm", "property": "plasma frequency and Fermi velocity", "method": {"name": "r²SCAN", "program": "The DFT code and BoltzTraP2 26.3.1", "known_error": "In our tests on 28 metals, its plasma frequencies missed the measured ones by 13% in the median and were mostly too high, most of all in the magnets Fe and FeSn, at 1.7 and 2.6 times the measured."}, "notes": ["BoltzTraP2 interpolated the bands from 360 irreducible k-points. The sums over the Fermi surface are at 300 K, without spin–orbit coupling. The plasma frequency is Drude's, unscreened. All electrons are taken to have one mean free path λ, which isn't calculated. Correlations that make electrons heavier are left out.", "These are the figures of the magnetic order that is given, and can change much with that order.", "The remaining notes are on the crystal's structure and ground state.", "r²SCAN can give a metal moments that are too large, or that the real one lacks, and can choose the wrong order."], "structure": {"cell": {"a": 3.692, "c": 3.682}, "sites": [["Mn", "1a", 0, 0, 0], ["Ni", "2e", 0, 0.5, 0.5], ["Pt", "1c", 0.5, 0.5, 0]], "relaxed_in": "r²SCAN", "starting_structure": "a calculated one from the Open Quantum Materials Database"}, "values": {"plasma_frequency_eV": 5.81, "rms_fermi_velocity_1e5_m_per_s": 5.85, "resistivity_times_mean_free_path_1e-16_ohm_m2": 9.7, "lowest_plasma_frequency_eV": 5.58, "highest_plasma_frequency_eV": 5.92, "resistivity_times_mean_free_path_along_best_axis_1e-16_ohm_m2": 9.38, "resistivity_times_mean_free_path_along_worst_axis_1e-16_ohm_m2": 10.4, "spin_polarisation_of_current_percent": 52}, "ground_state": {"method": "r²SCAN", "program": "dft", "energy_above_hull_meV_per_atom": 22, "magnetic_order": "ferromagnetic"}, "notes_on_the_results": {"notes": ["The plasma frequency is 5.92 eV in the ab plane and 5.58 along c, with a root mean square of 5.81.", "The resistivity times λ is 9.38 × 10⁻¹⁶ Ω m² in the ab plane and 10.4 along c, with a harmonic mean of 9.70.", "The mean plasma frequency is 5.07 eV for the majority spin and 2.84 eV for the minority spin, which add in squares. In these sums the two spins have 0.20 and 0.27 states per eV and atom, with root-mean-square velocities of 7.85 and 3.76 × 10⁵ m/s. With one relaxation time, the current's spin polarisation is 52%, in favour of the majority spin."]}, "run_times": {"this_property": ["r²SCAN single point with band energies (4 atoms, 4,056 k-points, bands at 144 k-points, spin-polarised): 26 s on 4 vCPUs (AMD EPYC).", "r²SCAN single point with band energies, 2 runs (4 atoms, 4,056 k-points, spin-polarised): 13 s (bands at 320 k-points) and 14 s (bands at 360 k-points) on 16 vCPUs (AMD EPYC).", "BoltzTraP2, band interpolation and Boltzmann transport, 2 runs (4 atoms, 13 bands): 22 s (144 irreducible k-points) and 24 s (360 irreducible k-points) on 4 vCPUs (Intel Xeon).", "Together these used 12 vCPU-minutes."]}}